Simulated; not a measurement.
{"material": "bilayer TaRuSe₄", "family": "van der Waals bilayers", "design": {"layer": "TaRuSe4"}, "joint": "bilayer TaRuSe₄", "method": "Two layers in vacuum, at 0 K, with their atoms and lattice relaxed in r²SCAN+rVV10 (PAW, 500 eV, and 700 eV for the lattice). They are also pressed up to 1.2 Å closer and relaxed again, and the lower minimum is kept. Stiffnesses are those between the layers' centres of mass, with each plane of atoms free to move as a whole, and that for shear is the mean of two directions. The parted layers keep the joint's lattice. Where a crystal has two unlike gaps that alternate, only one is calculated. Band gaps are found on a k-mesh, where any spin–orbit shift is r²SCAN's, and any shift to HSE06 is interpolated from a mesh that may be coarser. Energies and forces have no spin–orbit coupling or dipole correction. No other stacking, magnetic order or charge-density wave is sought.", "check_against_measurements": {"summary": "Against the shear modes of few-layer graphene, hBN and 18 stacks of chalcogenides, measured by Raman scattering or pump and probe, the mean shear stiffness was 38% off in a change between two of them, and it met the check's bar only without Bi₂Te₃ (Zhao et al., 2014), which had been set aside beforehand. It was too low in every case, and by 26 to 62% in the tellurides, among them MnBi₂Te₄ (Bartram et al., 2022), the only magnet or ternary, and one crystal's softer direction was threefold off (Froehlicher et al., 2017). Against breathing modes the normal stiffness was too low in 17 of 20 crystals, and most of its error is from Bi₂Te₃ and MnBi₂Te₄, whose measurements others contradict. The gap was 0.15 Å wider on average than 26 bulk crystals' (Crystallography Open Database), or 0.08 Å without the four whose outermost atoms are pnictogens. The work of separation missed its bar, and at 0.19 J/m² off in a change did no better than predicting none.", "properties": {"shear stiffness": {"bar": "met", "least_change_taken_as_resolved": "40%"}, "normal stiffness": {"bar": "missed, with an error in a change of 76% on all 20 crystals, against a bar of 28%, and 104% for predicting no change", "least_change_taken_as_resolved": "80%"}, "gap between the layers": {"bar": "missed, with an error in a change of 0.33 Å, against a bar of 0.15, and 0.64 for predicting no change", "least_change_taken_as_resolved": "0.35 Å"}}, "failed": {"work of separation": "an error in a change of 0.19 J/m², against a bar of 0.10 and 0.19 for predicting no change"}}, "start": "The layers began as they lie in a library's structure of the crystal, which a learned potential had relaxed. The library doesn't list that structure as measured. Their gap began at 3.15 Å. Once relaxed, they were pressed 1.2 Å closer and relaxed again, which led to the same energy, within 0.002 J/m².", "spins": "The calculation has no spin polarisation.", "k_mesh": [15, 5], "values": {"normal_stiffness_GPa_per_nm": 58.5, "breathing_mode_per_cm": 26.0, "breathing_mode_share_of_rigid_motion": 1.0, "shear_stiffness_GPa_per_nm": 20.6, "shear_modes_per_cm": [8.3, 20.2], "gap_between_outermost_nuclei_angstrom": 2.651, "nearest_atoms": "Se–Se", "nearest_distance_angstrom": 3.55, "work_of_separation_J_per_m2": 0.36, "rigid_pull_angstrom_and_J_per_m2": [[-0.3555, 0.0654], [-0.1755, 0.0126], [0.0045, 0.0], [0.1845, 0.0093], [0.3645, 0.0307], [0.5445, 0.0584], [0.7245, 0.0886], [0.9045, 0.1187], [1.0845, 0.1471]], "one_layer_as_it_lies_in_the_joint": {"method": "r²SCAN+rVV10 without spin–orbit coupling", "band_gap_eV": 0}, "bilayer": {"method": "r²SCAN+rVV10 without spin–orbit coupling", "band_gap_eV": 0}}, "structure_before_relaxing": {"lattice_angstrom": [[3.5035, 0.0, 0.0], [0.0, 11.808, 0.0], [0.0, 0.0, 25.92]], "symbols": ["Ta", "Se", "Se", "Se", "Ru", "Ta", "Se", "Se", "Ru", "Se", "Se", "Se", "Ta", "Se", "Se", "Se", "Ta", "Se", "Se", "Ru", "Ru", "Se", "Se", "Se"], "positions_angstrom": [[1.752, 0.568, 9.611], [1.752, 2.316, 7.815], [0.0, 1.197, 11.386], [1.752, 4.11, 10.907], [0.0, 2.882, 9.523], [0.0, 8.633, 9.526], [0.0, 11.042, 8.145], [1.752, 9.974, 10.989], [1.752, 6.321, 9.643], [0.0, 5.09, 8.271], [1.752, 7.982, 7.757], [0.0, 6.903, 11.343], [0.0, 11.24, 16.388], [1.752, 10.611, 18.163], [0.0, 7.698, 17.684], [1.752, 0.766, 14.922], [1.752, 3.175, 16.303], [0.0, 1.834, 17.765], [0.0, 9.492, 14.591], [1.752, 8.926, 16.299], [0.0, 5.487, 16.42], [0.0, 3.826, 14.534], [1.752, 6.718, 15.047], [1.752, 4.905, 18.119]], "layer": [0, 0, 0, 0, 0, 0, 0, 0, 0, 0, 0, 0, 1, 1, 1, 1, 1, 1, 1, 1, 1, 1, 1, 1]}, "structure": {"lattice_angstrom": [[3.4953, 0.0, 0.0], [0.0, 11.7169, 0.0], [0.0, 0.0, 25.92]], "symbols": ["Ta", "Se", "Se", "Se", "Ru", "Ta", "Se", "Se", "Ru", "Se", "Se", "Se", "Ta", "Se", "Se", "Se", "Ta", "Se", "Se", "Ru", "Ru", "Se", "Se", "Se"], "positions_angstrom": [[1.748, 0.539, 9.839], [1.748, 2.283, 8.069], [0.0, 1.153, 11.584], [1.748, 4.045, 11.12], [0.0, 2.853, 9.751], [0.0, 8.573, 9.837], [0.0, 10.944, 8.402], [1.748, 9.893, 11.267], [1.748, 6.267, 9.938], [0.0, 5.069, 8.536], [1.748, 7.949, 8.091], [0.0, 6.837, 11.612], [0.0, 11.178, 16.102], [1.748, 10.546, 17.847], [0.0, 7.648, 17.358], [1.748, 0.752, 14.658], [1.748, 3.133, 16.009], [0.0, 1.855, 17.487], [0.0, 9.448, 14.319], [1.748, 8.874, 15.982], [0.0, 5.451, 16.099], [0.0, 3.754, 14.263], [1.748, 6.672, 14.745], [1.748, 4.887, 17.773]], "layer": [0, 0, 0, 0, 0, 0, 0, 0, 0, 0, 0, 0, 1, 1, 1, 1, 1, 1, 1, 1, 1, 1, 1, 1]}, "run_times": ["r²SCAN+rVV10 relaxation of the lattice in the DFT code, 2 runs (24 atoms): 540 to 2,092 s each on 16 vCPUs (AMD EPYC).", "r²SCAN+rVV10 relaxation, 3 runs (12 to 24 atoms): 64 to 168 s each on 16 vCPUs (AMD EPYC).", "r²SCAN+rVV10 single points, 13 runs (24 atoms): 92 to 970 s each on 16 vCPUs (AMD EPYC, Intel Xeon).", "r²SCAN+rVV10 band edges, 2 runs (12 to 24 atoms): 25 to 142 s each on 16 vCPUs (AMD EPYC, Intel Xeon)."]}